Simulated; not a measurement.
{"formula": "Ac2NpO6", "space_group": "Pnnm", "property": "refractive index and optical absorption", "method": {"name": "r²SCAN by independent particles, moved to HSE06's gap, without excitons, local fields, phonons or spin–orbit coupling", "program": "dft", "known_error": "We have no test on magnets, and in our tests on 54 other crystals with direct gaps over 1.2 eV, it missed the refractive index measured below the gap by 3% on average."}, "notes": ["In a magnet one shift for all transitions is crude, and those within an ion's own shell, which colour many such crystals, are missing. With Np, spin–orbit coupling could lower the edge by anything from almost nothing to about 1.2 eV, and no value from this spectrum is corrected for that. If p, d or f levels of Np form a band edge, spin–orbit coupling mixes them, which can brighten a weak or forbidden transition, though not one that parity forbids. r²SCAN misplaces the f levels of Np, so the transitions from or to them are unreliable.", "Spin–orbit coupling, which is left out, splits a partly filled f shell, and may change the gap and this spectrum markedly.", "The onsets share the error of HSE06's gap. We have no test on such magnets, and in our tests on four magnetic dioxides of actinides HSE06 missed the measured gap by 0.3 eV on average.", "The remaining notes are on the crystal's structure and ground state.", "A partly filled 5f shell has several states in r²SCAN, and a calculation can end in one that is up to 0.1 eV per atom above the lowest, with another gap and another ranking of the magnetic orders.", "The ground state's moments on neptunium are the spins alone, without the orbital moments that spin–orbit coupling brings. The real moments on neptunium, and their order, may be quite different, or they may vanish.", "r²SCAN puts the filled 5f levels of neptunium too high and the empty ones too low, so the real gap may be much wider than r²SCAN's, as it was by 1.5 to 2 eV in our tests of three dioxides.", "With spin–orbit coupling a gap in r²SCAN is usually too narrow, so it needn't be nearer the real one than the gap without.", "r²SCAN can choose the wrong magnetic order, or give one to a crystal that really has none."], "caution": "The crystal's structure or ground state is in some doubt; see the notes after the results.", "structure": {"cell": {"a": 6.097, "b": 6.189, "c": 9.588}, "sites": [["Ac", "4e", 0, 0, 0.2842], ["Np", "2c", 0, 0.5, 0], ["O", "4g", 0.2878, 0.341, 0], ["O", "8h", 0.1458, 0.6887, 0.1561]], "relaxed_in": "r²SCAN", "starting_structure": "a calculated one from the Alexandria database"}, "values": {"refractive_index_at_long_wavelengths": 1.86, "electronic_permittivity": 3.46, "refractive_index_at_589_nm": 1.9, "refractive_index_at_589_nm_by_polarisation": {"along a": 1.94, "along b": 1.86, "along c": 1.89}, "birefringence_at_long_wavelengths": 0.076, "birefringence_at_589_nm": 0.08, "abbe_number": 36, "onset_of_direct_absorption_at_1_per_μm_eV": 4.89, "onset_above_band_gap_eV": 0.83, "onset_of_direct_absorption_at_10_per_μm_eV": 5.21, "direct_absorption_at_589_nm_per_μm": 0, "efficiency_of_an_ideal_solar_cell_0.5_μm_thick_by_direct_absorption_percent": 0.0}, "ground_state": {"method": "r²SCAN", "program": "dft", "energy_above_hull_meV_per_atom": 0, "magnetic_order": "ferromagnetic", "kind_of_order_is_decided_in_this_method": false}, "notes_on_the_results": {"notes": ["Every transition is moved up by 1.97 eV, which makes the least direct gap 4.09 eV, as in HSE06. The band gap in HSE06 is 4.06 eV, and without phonons nothing is absorbed between the two.", "The transition across r²SCAN's least direct gap, at Γ, is forbidden or nearly so: its Kane energy 2|p|²/m is under 0.01 eV. No transition at that point up to 3.0 eV higher has a mean Kane energy of 1 eV.", "Direct absorption that is under 1 per μm, but can still matter in a thick piece, begins at the least direct gap of 4.09 eV.", "The polarisations' onsets lie close together: their spread, from where one reaches 1 per μm to where all do, is 0.04 eV.", "Up to 11 eV, the mean ε₂, smoothed by 0.1 eV, has peaks of 2.3 at 5.6 eV, 4.0 at 7.9 eV, 3.7 at 9.0 eV and 3.1 at 9.6 eV.", "The remaining notes are on the crystal's structure and ground state.", "The magnetic order is undecided, since the lowest states are too close to rank with confidence."]}, "run_times": {"this_property": ["HSE06 single point with band energies, 2 runs (18 atoms, 18 k-points, bands at 7 k-points, spin-polarised): 11 to 17 min each on 32 vCPUs (Intel Xeon).", "PBEsol+U single point, 2 runs (18 atoms, 8 k-points, spin-polarised): 24 to 39 s each on 4 vCPUs (Intel Xeon).", "PBEsol+U search for the lowest filling of the orbitals (18 atoms, 8 k-points, spin-polarised, light settings): 7.4 min on 4 vCPUs (Intel Xeon).", "r²SCAN single point with independent-particle optics, 2 runs (18 atoms, 96 k-points, spin-polarised): 60 s (1 k-point for the optics, 101 empty bands) and 34 min (142 empty bands, k·p interpolation between the k-points) on 16 vCPUs (Intel Xeon).", "Together these used 25 vCPU-hours."]}}